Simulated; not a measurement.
{"fragment": "CH2C(C)CH2", "formula": "C4H4", "face": "θ-CuAl₂(001)", "about": "Part of a network of reactions for the thermal atomic layer deposition of CuAl2 on itself. The slab was cut from the crystal at rev-vdW-DF2's lattice (a = 6.044, c = 4.870 Å), and is 7.1 Å thick, with its lowest 55% of atoms held and Al outermost. In rev-vdW-DF2 it had the lowest surface energy of 29 endings of 9 low-index faces that aren't polar, each in its smallest cell, at chemical potentials midway between those of the film's equilibria with its two neighbouring solids. In rev-vdW-DF2's tests of this slab with Cl, CO and an adatom, a finer k-mesh than the energies' moved an energy of adsorption by up to 0.07 eV (5.8%), a wider cell (where the site was the same) by 0.02 eV (1.8%), and more held layers by 0.10 eV (8.0%), where the percentages are of those energies' mean size. The film is taken to be this form of the crystal, though it may grow in another, or be amorphous.", "method": "Plane-wave PAW DFT. rev-vdW-DF2 made the structures and vibrations, from starts that learned potentials proposed, and r²SCAN+rVV10, optB88-vdW and RPBE are single points on those structures. optB88-vdW is close kin to rev-vdW-DF2, so their agreement shows little, and RPBE has no dispersion, so it binds large fragments too weakly. A star marks what is adsorbed. Each fragment is alone in its cell on a clean face, where a film that grows is crowded and rough. Energies are electronic, with no zero-point energy unless they say so. The slab is Al64Cu24, with its lowest 48 atoms held, in a cell of 1.46 nm² by 22.5 Å, with a dipole correction. Its k-mesh is 3×3 for structures and 3×3 for energies, which are extrapolated from a Gaussian smearing of 0.2 eV. Each energy had a search for lower electronic states. rev-vdW-DF2's also tested for a magnet, and the other methods have spin only where it found one. Free molecules and solids were relaxed in rev-vdW-DF2 too, in cells and meshes of their own, and each method has one cutoff for them and the slab. Atoms count as bonded within 1.22 times the sum of their covalent radii plus 0.1 Å, and hollows of different stacking aren't told apart. Wavenumbers are with the slab held still, so by the reduced mass the stretch of a bond to one of its atoms is too low, by up to about half where that atom is much the lighter.", "search": "The learned potential PET-MAD relaxed 112 starts, which were made by docking it at random sites. It then tried 64 changes to the lowest. Another learned potential relaxed 144 more starts. DFT relaxed 2 of the proposed structures.", "known_errors": ["Against 9 binding energies of H, O and small molecules on Ru, Rh and Ir, derived from measurements, the mean absolute error was 0.33 eV (29% of the mean size) in rev-vdW-DF2, 0.49 (43%) in r²SCAN+rVV10, 0.33 (29%) in optB88-vdW and 0.29 (25%) in RPBE. In rev-vdW-DF2, all of them were too strong. RPBE's error is mostly that of NH₃ and two alkanes, which it binds too weakly or not at all. In rev-vdW-DF2, 7 differences between them of over 0.2 eV (0.61 on average) were 25% off, and 100% had the right sign. So rev-vdW-DF2 missed our pass mark (0.2 eV and 25%, with differences under 50% off and 85% right in sign). Trends between faces are barely tested. No measured case had a halogen, a precursor or a large ligand, or was on Mo or a compound.", "A random 75 early fragments were searched again, about three times as hard and from another seed. In rev-vdW-DF2 that found a state over 0.1 eV lower (3% of a mean formation energy) in 6 of them, by at most 0.8 eV. The larger ones among them had had about 50 to 65 starts on PET-MAD, where later ones have 112."], "first_starts_that_became_something_else_on_PET-MAD": {"cyclo[C(CH2)CCH2]*": 6, "cyclo[C(C)CH2CH2]*": 1}, "formation_energy_eV": {"reaction": "4 CH4(g) → CH2C(C)CH2* + 6 H2(g)", "rev-vdW-DF2": 3.89, "r²SCAN+rVV10": 4.41, "optB88-vdW": 3.7, "RPBE": 4.97, "range": "1.27 eV, 30% of their mean size (0.71 eV without RPBE)", "signs": "agree"}, "in_rev-vdW-DF2": {"bonded": "C to 3 Al; C to 1 Al (×3)", "bonds_to_the_slab_Å": {"C1–Al(s)": [1.95, 2.01, 2.21], "C2–Al(s)": [2.23], "C3–Al(s)": [2.11], "C6–Al(s)": [2.08]}, "own_bonds_Å": {"C1–C2": 1.43, "C2–C3": 1.45, "C3–H4": 1.1, "C3–H5": 1.09, "C2–C6": 1.48, "C6–H7": 1.1, "C6–H8": 1.1}, "bader_charge_e": -2.85, "bader_charges_e": {"C1": -1.75, "C2": -0.1, "C3": -0.48, "H4": 0.03, "H5": 0.01, "C6": -0.57, "H7": 0.01, "H8": 0.01}, "work_function_eV": {"clean": 4.06, "with_it": 4.08}, "largest_move_of_a_slab_atom_Å": 0.76, "poses_and_their_eV_above_it_on_the_structures_mesh": [["C to 3 Al; C to 1 Al (×3)", 0.0], ["C to 2 Al and 1 Cu; C to 1 Al (×2)", 0.26]], "structure_Å": "C1 0.00 0.00 1.29; C2 1.15 -0.15 2.12; C3 1.92 1.03 2.42; H4 1.35 1.93 2.68; H5 2.88 0.93 2.94; C6 1.79 -1.48 2.28; H7 2.61 -1.49 3.01; H8 1.05 -2.26 2.53; Al(s) -1.11 1.43 0.42; Al(s) -0.72 -1.44 0.19; Al(s) 1.70 1.03 0.32; Al(s) 2.48 -2.09 0.42"}, "notes_on_the_results": {"doubts": ["It moves an atom of the slab by 0.76 Å, so it doesn't simply lie on the face as that was cut."]}, "run_times": ["a search for a fragment's poses with the learned potential PET-MAD (96 atoms): 450 s on 16 vCPUs (AMD EPYC).", "relaxations with a learned potential, and not DFT (96 atoms): 30 s on one shared H100.", "rev-vdW-DF2 relaxation of a slab, 3 runs (88 to 96 atoms): 45 to 159 s each on 16 vCPUs (AMD EPYC).", "rev-vdW-DF2 single point on a slab, with a search for lower electronic states, 3 runs (88 to 96 atoms): 23 to 338 s each on 16 vCPUs (AMD EPYC).", "r²SCAN+rVV10 single point on a slab, with a search for lower electronic states, 2 runs (88 to 96 atoms): 96 to 147 s each on 16 vCPUs (AMD EPYC).", "optB88-vdW single point on a slab, with a search for lower electronic states, 2 runs (88 to 96 atoms): 29 to 41 s each on 16 vCPUs (AMD EPYC).", "RPBE single point on a slab, with a search for lower electronic states, 2 runs (88 to 96 atoms): 28 to 42 s each on 16 vCPUs (AMD EPYC).", "rev-vdW-DF2 force constants of an adsorbate by finite differences in the DFT code, 2 runs (96 atoms): 533 to 609 s each on 16 vCPUs (AMD EPYC)."]}